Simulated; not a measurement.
{"formula": "Ba2Cu2SeSF2", "space_group": "P4mm", "property": "dielectric response", "method": {"name": "r²SCAN perturbation theory, at 0 K", "program": "dft", "known_error": "In our tests against measurements, in r²SCAN, electronic permittivities over 5, in transition metals' compounds, were typically 16% too high (12 crystals), and static ones under 20 in those compounds were 13% off (10, mostly measured at room temperature)."}, "notes": ["Our six compounds of Cu had electronic permittivities 15 to 38% too high.", "The indices and the reflectance, at normal incidence, hold well below the gap and above the vibrations, and the polarisability is by Clausius and Mossotti's relation. A single permittivity is a mean over directions, and the single index and the reflectance follow from the mean electronic permittivity. The principal indices are listed lowest first, and the birefringence is their spread.", "Tensors have x along a and y in the plane of a and b, and a Born tensor is that of the atom at its site's listed position, with a row for each direction of the field. An element's sites are numbered in the structure's order.", "The listed frequencies are harmonic, at Γ and transverse, with each degenerate set given once. Stability away from Γ wasn't calculated.", "The static permittivity is for a cell that keeps its shape, so it leaves out any part from a piezoelectric strain.", "The remaining notes are on the crystal's structure and ground state.", "r²SCAN puts Cu's and Ag's filled d levels too high, so such a compound's gap is typically 0.6 to 1.1 eV too narrow, and can close."], "caution": "Some of these results are doubtful; see the notes after them.", "values": {"static_permittivity": 13.2, "electronic_permittivity": 5.25, "ionic_permittivity": 7.95, "refractive_index": 2.29, "principal_refractive_indices": [2.042, 2.407, 2.407], "birefringence": 0.365, "reflectance_below_the_gap": 0.154, "electronic_polarisability_Å3_per_formula_unit": 22.1, "static_permittivity_tensor": [[13.7, 0, 0], [0, 13.7, 0], [0, 0, 12.2]], "electronic_permittivity_tensor": [[5.79, 0, 0], [0, 5.79, 0], [0, 0, 4.17]], "born_charges_e": [{"site": "Ba1", "mean": 2.99, "tensor": [[2.72, 0, 0], [0, 2.72, 0], [0, 0, 3.55]]}, {"site": "Ba2", "mean": 2.93, "tensor": [[2.69, 0, 0], [0, 2.69, 0], [0, 0, 3.39]]}, {"site": "Cu", "mean": 0.83, "tensor": [[1.14, 0, 0], [0, 1.11, 0], [0, 0, 0.25]]}, {"site": "Se", "mean": -2.05, "tensor": [[-2.42, 0, 0], [0, -2.42, 0], [0, 0, -1.33]]}, {"site": "S", "mean": -2.11, "tensor": [[-2.48, 0, 0], [0, -2.48, 0], [0, 0, -1.37]]}, {"site": "F", "mean": -1.71, "tensor": [[-1.39, 0, 0], [0, -1.38, 0], [0, 0, -2.37]]}], "infrared_active_frequencies_cm-1": [32, 69, 85, 96, 124, 130, 147, 195, 207, 222, 273, 289], "permittivity_that_each_adds": [0.02, 0.0, 0.11, 0.99, 3.3, 0.6, 0.21, 0.65, 1.18, 0.28, 0.0, 0.61], "other_optical_frequencies_cm-1": [97, 211], "highest_polar_longitudinal_frequency_cm-1": 365}, "structure": {"cell": {"a": 4.154, "c": 9.145}, "sites": [["Ba", "1a", 0, 0, 0], ["Ba", "1b", 0.5, 0.5, 0.3496], ["Cu", "2c", 0.5, 0, 0.6883], ["Se", "1a", 0, 0, 0.5295], ["S", "1b", 0.5, 0.5, 0.8239], ["F", "2c", 0.5, 0, 0.1744]], "relaxed_in": "r²SCAN", "starting_structure": "a calculated one from the Open Quantum Materials Database"}, "ground_state": {"method": "r²SCAN", "program": "dft", "energy_above_hull_meV_per_atom": 3, "magnetic_order": "none"}, "notes_on_the_results": {"notes": ["The k-mesh may be coarse for the vibrations. It wasn't refined further, since a small error in their forces would change the static permittivity by under 4%.", "Of the 7.95 that the ions add to the mean permittivity, 3.30 comes from the vibration at 124 cm⁻¹ (kinetic energy 57% Se, 17% Cu, 15% S and 10% Ba), 1.18 from that at 207 cm⁻¹ (87% F and 12% Ba) and 0.99 from that at 96 cm⁻¹ (43% Ba, 30% Cu and 20% Se). The lowest vibration that adds 0.1 or more is at 85 cm⁻¹ (89% Ba), and adds 0.11. The polar vibrations' mean frequency, weighted by what each adds and taken over inverse squares, is 134 cm⁻¹.", "The lowest optical vibration's kinetic energy is 80% Cu, and the highest one's 82% F and 11% S."]}, "run_times": {"this_property": ["r²SCAN DFPT Γ-point phonons, permittivity and Born charges with their ground state (8 atoms, 100 k-points, further k-points of its own for the field's response): 22 s on 16 vCPUs (AMD EPYC)."]}}